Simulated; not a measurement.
{"material": "amorphous SiO₂/largely crystalline HfO₂ with an oxide layer of 75% Ti and 25% Bi", "family": "dipole layers between amorphous silica and largely crystalline hafnia", "design": {"dopant": "Ti", "codopant": "Bi", "share": 25}, "added_cations_1e14_per_cm2": {"Bi": 1.81, "Ti": 5.44}, "method": "Learned potentials made this structure. NEP89 quenched the two films, and PET-MAD relaxed them, and then, with every mass set to 25 u, melted the middle of the stack at 5000 K, held it at 3200 K for 4.5 ps, cooled it to 1400 K in 9 ps and then to 100 K, and relaxed it. r²SCAN at 500 eV (PAW, Γ point, dipole correction) then relaxed it for up to 12 steps, towards 0.12 eV/Å. Atoms tagged 0 stayed where the potentials put them, and those tagged 2 moved as one body. The undoped stacks' and crystalline oxides' values were calculated beforehand in the DFT code, with the same PAW files. A threshold shift is the vacuum step of a blank, which is the same stack with a layer of HfO₂, less this stack's.", "check_against_measurements": "This method missed its check: for six elements, differences between mean shifts were 0.32 V off, where 0.25 was allowed and predicting no change gives 0.44. That supports a large change's direction, and not its size. The other quantities are unchecked. No measured shift was compared for Bi. Measured with Ti alone, in other stacks: about +0.25 V for 1 nm of its oxide (Maeng et al., Applied Physics Letters 96, 082905, 2010).", "limits": "There is no silicon channel, gate metal or fixed charge, and the layer was put at the interface by hand. The potentials have no explicit long-range electrostatics. PET-MAD's energies favour large dipoles more than r²SCAN's do, so it probably exaggerates differences between layers. The slab's free faces can set its gap. The melt's height is fixed by an assumed volume for each oxide, which the added thickness mostly repeats.", "note": "This is one small glass. Its step scatters from glass to glass by 0.6 to 1.2 V, depending on the layer, so only the mean of many is a prediction. A state's shares are as the DFT code divides it among the atoms, and another division would give other shares.", "zero_of_the_shifts": "The blank only adds HfO₂ to HfO₂, which should shift nothing, yet its vacuum step lies 0.26 ± 0.05 V from that of the stack with no layer, for an unknown cause. So the zero of these shifts is unsure by about that much, and those from the blank were mostly more negative than the measured ones.", "threshold_shift_of_all_cells_V": {"mean": -0.28, "standard_error": 0.057, "cells": 126, "mean_from_the_stack_with_no_layer": -0.018}, "r2SCAN": {"vacuum_step_hafnia_less_silica_eV": -1.198, "slab_gap_eV": 3.436, "highest_filled_state_shares": {"O": 0.94, "Si": 0.0, "Hf": 0.05, "Ti": 0.0, "Bi": 0.01}, "lowest_empty_state_shares": {"O": 0.2, "Si": 0.0, "Hf": 0.01, "Ti": 0.75, "Bi": 0.04}, "threshold_shift_V": 0.744, "largest_force_left_eV_per_angstrom": 0.109, "dopants": {"Bi": {"effective_coordination_number": 3.58, "oxygen_bond_angstrom": 2.185, "share_of_its_oxygens_on_Si": 0.12, "share_of_its_oxygens_on_Hf": 0.62}, "Ti": {"effective_coordination_number": 4.17, "oxygen_bond_angstrom": 1.869, "share_of_its_oxygens_on_Si": 0.09, "share_of_its_oxygens_on_Hf": 0.78}}, "Si_O_Si_bridges": 46, "oxygens_on_one_Si": 5, "O_O_bonds": 0}, "structure_from_the_learned_potentials": {"cell_angstrom": [10.5, 10.5, 30.0], "elements": "O O Si Si Si O O O Si O O Si O O Si O Si O Si Si O O O O O Si O Si O O O O Si O Si Si O O Si O O O O Si O O O O O O Si O O Si O O O O O O Si O Si O Si Si O O O Si Si O O O O O O O Hf O O Hf O Hf O Hf Hf O Hf O Hf Hf O O Hf O O O Hf O O O O O O Hf O O Hf O O Hf O O Hf O Hf O Hf O Hf Hf Hf O Hf O Hf O O O Hf O O O O O O O O O Hf O O Hf Ti O O Bi O O O O Ti O O O O Ti O Ti O Ti O Ti Bi O O", "tags": "11100011100110011011101000011110000000100010011110101111001111101011100022111121112122111221121122212221122111211111211112212211121212112211111211111111111111111111111", "positions_angstrom": [[1.269, 0.049, 10.795], [10.235, 1.375, 9.316], [1.91, 7.299, 11.174], [5.177, 0.056, 7.223], [10.236, 8.836, 7.609], [8.065, 0.122, 8.922], [0.928, 3.77, 12.847], [2.57, 9.767, 12.938], [5.974, 5.159, 12.397], [1.141, 4.42, 8.002], [4.697, 5.555, 6.042], [1.767, 2.537, 12.189], [7.487, 5.549, 11.996], [2.021, 5.082, 5.638], [1.091, 3.98, 6.436], [0.835, 8.362, 11.689], [6.109, 0.171, 12.811], [6.965, 6.523, 7.186], [9.43, 0.029, 9.727], [4.726, 4.036, 9.665], [1.415, 6.546, 9.81], [5.476, 10.496, 8.786], [8.284, 6.689, 9.679], [4.266, 1.364, 6.824], [8.49, 2.088, 7.193], [3.159, 6.142, 6.168], [2.283, 10.496, 5.852], [5.161, 0.88, 10.111], [2.022, 6.09, 12.271], [1.652, 2.586, 10.575], [3.36, 8.049, 11.072], [9.384, 10.019, 6.813], [2.674, 8.983, 6.366], [4.204, 9.258, 6.943], [2.622, 1.268, 6.836], [8.585, 3.684, 6.849], [8.774, 4.814, 8.03], [2.877, 6.382, 7.755], [1.298, 1.264, 9.732], [6.706, 0.15, 6.616], [2.934, 7.616, 5.484], [1.292, 8.655, 7.197], [3.324, 2.552, 12.53], [8.154, 0.487, 7.344], [1.854, 2.555, 6.258], [8.996, 10.442, 11.251], [3.202, 4.565, 9.576], [9.788, 0.772, 15.486], [4.856, 2.408, 9.66], [9.471, 7.399, 7.416], [0.636, 5.374, 12.747], [7.084, 4.106, 6.258], [8.484, 7.92, 12.004], [8.858, 9.399, 12.448], [6.295, 0.796, 11.304], [5.15, 9.361, 12.657], [10.009, 3.853, 6.003], [5.543, 4.683, 8.406], [10.282, 0.196, 18.792], [9.988, 5.718, 11.63], [8.593, 6.466, 11.266], [9.075, 6.106, 18.368], [1.048, 9.946, 12.334], [2.164, 1.002, 8.396], [3.737, 9.431, 11.85], [2.068, 5.464, 8.818], [0.903, 1.28, 12.891], [3.876, 0.158, 10.79], [6.235, 9.568, 15.861], [8.352, 6.4, 8.048], [6.032, 5.204, 6.932], [10.206, 9.215, 9.189], [9.388, 3.267, 22.871], [1.882, 10.127, 22.253], [7.726, 0.151, 20.44], [7.069, 2.814, 16.141], [4.613, 1.506, 20.846], [6.911, 4.882, 18.095], [3.325, 8.528, 22.701], [3.48, 4.557, 14.619], [7.59, 4.585, 20.881], [0.652, 10.338, 20.578], [9.967, 8.611, 24.516], [5.744, 3.577, 21.273], [1.913, 1.532, 24.177], [3.094, 1.491, 22.515], [4.221, 2.692, 14.276], [4.955, 5.58, 21.537], [4.273, 6.273, 14.795], [4.142, 3.309, 22.667], [8.7, 1.348, 22.667], [3.524, 0.613, 19.182], [10.483, 8.383, 20.337], [6.824, 4.684, 23.412], [5.963, 0.09, 21.596], [2.278, 4.828, 20.517], [9.779, 6.961, 22.63], [7.226, 7.674, 24.442], [5.95, 6.548, 23.491], [5.224, 9.538, 19.955], [9.893, 10.102, 22.376], [1.518, 3.483, 22.378], [1.994, 8.579, 24.331], [6.824, 2.062, 22.125], [5.133, 6.386, 12.993], [0.639, 6.854, 24.091], [1.736, 6.743, 22.392], [4.297, 6.685, 18.68], [5.275, 7.46, 20.333], [2.347, 1.731, 18.019], [1.906, 4.958, 24.4], [5.826, 3.062, 17.757], [9.916, 1.679, 20.937], [2.464, 4.514, 17.537], [5.921, 9.699, 17.796], [3.333, 7.703, 20.895], [8.733, 5.171, 22.632], [4.669, 3.883, 19.342], [0.71, 3.246, 20.418], [4.318, 2.872, 16.395], [0.914, 6.649, 20.533], [3.036, 5.104, 22.692], [0.525, 3.316, 24.072], [1.032, 8.622, 17.086], [8.396, 8.47, 23.037], [9.909, 1.351, 24.359], [7.385, 6.554, 17.026], [10.145, 5.043, 20.802], [7.233, 2.75, 19.258], [7.392, 10.264, 23.035], [8.127, 9.977, 15.568], [9.929, 5.142, 24.412], [1.746, 6.7, 18.758], [5.41, 8.319, 22.254], [7.429, 6.973, 21.956], [0.552, 3.356, 16.006], [3.955, 6.694, 23.753], [4.321, 10.452, 22.939], [3.107, 7.312, 16.054], [2.223, 9.688, 19.559], [8.598, 1.279, 19.121], [5.356, 1.128, 18.215], [8.516, 5.202, 15.734], [0.701, 10.201, 23.965], [7.696, 3.795, 14.812], [8.588, 8.149, 16.114], [5.873, 6.107, 15.874], [0.175, 5.458, 16.187], [6.652, 7.873, 18.461], [7.607, 10.043, 13.382], [2.353, 1.96, 14.992], [3.894, 9.527, 17.659], [0.151, 2.04, 14.642], [5.324, 4.514, 11.08], [5.599, 1.235, 13.874], [9.781, 3.233, 18.908], [0.227, 5.924, 14.184], [2.416, 2.831, 16.64], [10.187, 9.652, 13.328], [8.402, 4.544, 19.226], [6.137, 4.019, 13.625], [2.662, 8.083, 17.61], [2.035, 1.619, 20.639], [3.3, 5.203, 18.947], [9.76, 8.63, 18.166], [7.92, 0.082, 17.553], [9.073, 2.92, 14.098]]}, "structure_after_r2SCAN": {"cell_angstrom": [10.5, 10.5, 30.0], "elements": "O O Si Si Si O O O Si O O Si O O Si O Si O Si Si O O O O O Si O Si O O O O Si O Si Si O O Si O O O O Si O O O O O O Si O O Si O O O O O O Si O Si O Si Si O O O Si Si O O O O O O O Hf O O Hf O Hf O Hf Hf O Hf O Hf Hf O O Hf O O O Hf O O O O O O Hf O O Hf O O Hf O O Hf O Hf O Hf O Hf Hf Hf O Hf O Hf O O O Hf O O O O O O O O O Hf O O Hf Ti O O Bi O O O O Ti O O O O Ti O Ti O Ti O Ti Bi O O", "tags": "11100011100110011011101000011110000000100010011110101111001111101011100022111121112122111221121122212221122111211111211112212211121212112211111211111111111111111111111", "positions_angstrom": [[1.275, 0.064, 10.794], [10.238, 1.38, 9.306], [1.916, 7.315, 11.167], [5.177, 0.056, 7.223], [10.236, 8.836, 7.609], [8.065, 0.122, 8.922], [0.925, 3.8, 12.839], [2.572, 9.781, 12.936], [5.967, 5.185, 12.387], [1.141, 4.42, 8.002], [4.697, 5.555, 6.042], [1.757, 2.561, 12.188], [7.483, 5.58, 12.008], [2.021, 5.082, 5.638], [1.091, 3.98, 6.436], [0.84, 8.378, 11.679], [6.119, 0.19, 12.805], [6.965, 6.523, 7.186], [9.435, 0.036, 9.719], [4.725, 4.044, 9.662], [1.423, 6.551, 9.809], [5.476, 10.496, 8.786], [8.274, 6.692, 9.674], [4.266, 1.364, 6.824], [8.49, 2.088, 7.193], [3.159, 6.142, 6.168], [2.283, 10.496, 5.852], [5.17, 0.892, 10.109], [2.02, 6.117, 12.276], [1.641, 2.599, 10.576], [3.365, 8.068, 11.071], [9.384, 10.019, 6.813], [2.674, 8.983, 6.366], [4.204, 9.258, 6.943], [2.622, 1.268, 6.836], [8.585, 3.684, 6.849], [8.774, 4.814, 8.03], [2.877, 6.382, 7.755], [1.298, 1.275, 9.732], [6.706, 0.15, 6.616], [2.934, 7.616, 5.484], [1.292, 8.655, 7.197], [3.314, 2.582, 12.538], [8.154, 0.487, 7.344], [1.854, 2.555, 6.258], [9.011, 10.466, 11.249], [3.198, 4.56, 9.572], [9.777, 0.804, 15.468], [4.866, 2.418, 9.658], [9.471, 7.399, 7.416], [0.628, 5.403, 12.741], [7.084, 4.106, 6.258], [8.471, 7.948, 11.989], [8.86, 9.422, 12.439], [6.309, 0.809, 11.298], [5.154, 9.386, 12.656], [10.009, 3.853, 6.003], [5.543, 4.683, 8.406], [10.302, 0.196, 18.791], [9.983, 5.745, 11.625], [8.586, 6.49, 11.262], [9.065, 6.101, 18.366], [1.051, 9.955, 12.329], [2.164, 1.002, 8.396], [3.741, 9.45, 11.849], [2.068, 5.464, 8.818], [0.899, 1.304, 12.896], [3.884, 0.179, 10.795], [6.244, 9.576, 15.858], [8.352, 6.4, 8.048], [6.032, 5.204, 6.932], [10.206, 9.215, 9.189], [9.402, 3.269, 22.871], [1.896, 10.13, 22.252], [7.749, 0.167, 20.435], [7.076, 2.84, 16.119], [4.625, 1.512, 20.849], [6.901, 4.888, 18.073], [3.338, 8.53, 22.7], [3.489, 4.588, 14.626], [7.598, 4.578, 20.872], [0.67, 10.345, 20.579], [9.98, 8.614, 24.515], [5.751, 3.579, 21.273], [1.927, 1.535, 24.177], [3.108, 1.494, 22.514], [4.232, 2.723, 14.265], [4.978, 5.592, 21.544], [4.246, 6.316, 14.779], [4.156, 3.312, 22.666], [8.713, 1.351, 22.666], [3.538, 0.641, 19.173], [10.507, 8.39, 20.344], [6.837, 4.686, 23.411], [5.979, 0.098, 21.598], [2.284, 4.846, 20.504], [9.793, 6.964, 22.629], [7.239, 7.677, 24.442], [5.964, 6.55, 23.49], [5.246, 9.546, 19.954], [9.907, 10.105, 22.375], [1.531, 3.486, 22.377], [2.007, 8.582, 24.33], [6.839, 2.063, 22.111], [5.125, 6.411, 12.988], [0.653, 6.856, 24.09], [1.75, 6.745, 22.392], [4.308, 6.703, 18.677], [5.277, 7.477, 20.328], [2.362, 1.779, 18.025], [1.919, 4.961, 24.4], [5.824, 3.075, 17.736], [9.93, 1.691, 20.936], [2.477, 4.559, 17.505], [5.929, 9.717, 17.794], [3.336, 7.716, 20.892], [8.746, 5.173, 22.631], [4.673, 3.892, 19.331], [0.718, 3.256, 20.425], [4.323, 2.893, 16.377], [0.927, 6.652, 20.537], [3.05, 5.106, 22.691], [0.538, 3.318, 24.071], [1.03, 8.689, 17.1], [8.409, 8.473, 23.037], [9.922, 1.353, 24.358], [7.362, 6.561, 17.013], [10.163, 5.044, 20.817], [7.247, 2.754, 19.22], [7.406, 10.267, 23.034], [8.131, 9.974, 15.569], [9.943, 5.144, 24.412], [1.752, 6.731, 18.757], [5.423, 8.321, 22.253], [7.448, 6.976, 21.961], [0.551, 3.39, 15.998], [3.968, 6.697, 23.752], [4.334, 10.454, 22.938], [3.078, 7.331, 16.062], [2.253, 9.71, 19.564], [8.623, 1.292, 19.113], [5.362, 1.148, 18.209], [8.504, 5.227, 15.732], [0.714, 10.203, 23.964], [7.69, 3.831, 14.792], [8.603, 8.153, 16.114], [5.841, 6.124, 15.861], [0.161, 5.493, 16.177], [6.65, 7.881, 18.454], [7.61, 10.059, 13.376], [2.356, 1.988, 14.993], [3.907, 9.549, 17.659], [0.144, 2.07, 14.633], [5.321, 4.544, 11.068], [5.621, 1.262, 13.869], [9.8, 3.242, 18.91], [0.211, 5.95, 14.176], [2.414, 2.861, 16.628], [10.191, 9.658, 13.319], [8.397, 4.541, 19.213], [6.118, 4.037, 13.606], [2.65, 8.122, 17.612], [2.048, 1.634, 20.64], [3.308, 5.222, 18.93], [9.765, 8.642, 18.18], [7.927, 0.092, 17.548], [9.08, 2.972, 14.088]]}, "run_times": ["melt and quench of 2 cells with the learned potential PET-MAD, 64 runs (167 atoms): 2,158 to 6,281 s each on 4 vCPUs (AMD EPYC, Intel Xeon).", "r²SCAN relaxation, 128 runs (167 atoms): 103 to 1,185 s each on 16 vCPUs (AMD EPYC, Intel Xeon).", "HSE06 single point, 4 runs (167 atoms): 488 to 725 s each on 16 vCPUs (AMD EPYC, Intel Xeon)."]}